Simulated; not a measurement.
{"formula": "Ag2Mg2F7", "space_group": "Fd-3m", "property": "plasma frequency and Fermi velocity", "method": {"name": "r²SCAN", "program": "The DFT code and BoltzTraP2 26.3.1", "known_error": "In our tests on 28 metals, its plasma frequencies missed the measured ones by 13% in the median and were mostly too high, most of all in the magnets Fe and FeSn, at 1.7 and 2.6 times the measured."}, "notes": ["BoltzTraP2 interpolated the bands from 84 irreducible k-points. The sums over the Fermi surface are at 300 K, without spin–orbit coupling. The plasma frequency is Drude's, unscreened. All electrons are taken to have one mean free path λ, which isn't calculated. Correlations that make electrons heavier are left out.", "These are the figures of the magnetic order that is given, and can change much with that order.", "The remaining notes are on the crystal's structure and ground state.", "Without a U, r²SCAN can turn an insulating oxide or halide with moments into a metal.", "r²SCAN can give a metal moments that are too large, or that the real one lacks, and can choose the wrong order."], "caution": "The crystal's structure or ground state is in some doubt; see the notes after the results.", "structure": {"origin_choice": 2, "cell": {"a": 10.264}, "sites": [["Ag", "16c", 0, 0, 0], ["Mg", "16d", 0.5, 0.5, 0.5], ["F", "8a", 0.125, 0.125, 0.125], ["F", "48f", 0.4243, 0.125, 0.125]], "relaxed_in": "r²SCAN", "starting_structure": "a calculated one from the Alexandria database"}, "values": {"plasma_frequency_eV": 0.48, "rms_fermi_velocity_1e5_m_per_s": 0.73, "resistivity_times_mean_free_path_1e-16_ohm_m2": 194, "spin_polarisation_of_current_percent": -100}, "ground_state": {"method": "r²SCAN", "program": "dft", "energy_above_hull_meV_per_atom": 15, "magnetic_order": "ferromagnetic"}, "notes_on_the_results": {"notes": ["The mean plasma frequency is 0.00 eV for the majority spin and 0.48 eV for the minority spin, which add in squares. In these sums the two spins have 0.00 and 0.20 states per eV and atom. With one relaxation time, the current's spin polarisation is 100%, in favour of the minority spin.", "The remaining notes are on the crystal's structure and ground state.", "The Ag ions lie on a symmetry axis and, by a rough count from the net moment, may have their d level partly filled, and no run started from a Jahn–Teller distortion that alternates from ion to ion. So r²SCAN could have missed a gap that needs such a distortion, or an order of the orbitals or charges.", "The ground state's Fermi level lies about 0.1 eV below a gap of about 3.1 eV, with 2 holes between them for every 22 atoms."]}, "run_times": {"this_property": ["r²SCAN single point with band energies, 5 runs (22 atoms, 8×8×8 k-mesh, spin-polarised): from 13 s (bands at 20 k-points) to 64 s (bands at 320 k-points) on 16 vCPUs (AMD EPYC), summing to 2.8 min.", "BoltzTraP2, band interpolation and Boltzmann transport, 3 runs (22 atoms, 4 bands): from 5 s (20 irreducible k-points) to 5 s (84 irreducible k-points) on 4 vCPUs (AMD EPYC), summing to 15 s.", "Together these used 45 vCPU-minutes."]}}